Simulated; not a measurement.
{"formula": "MgNiF4", "space_group": "Cmmm", "property": "electric field gradients and quadrupole couplings", "method": {"name": "r²SCAN+U (U = 2.4 eV on Ni)", "program": "our DFT code", "known_error": "In our tests on 74 crystals, none a known magnet or with a U, 83 quadrupole couplings lay typically 10% from the measured ones, but small ones can be far off, and in four salts with nearly degenerate d orbitals Fe's Mössbauer splittings were mostly 1.6 to 3 times too large."}, "notes": ["The gradients are for atoms at rest. Vzz is the tensor's principal value of largest size. A coupling is the size of eQVzz/h, for the isotope's tabulated quadrupole moment Q (Stone, IAEA, INDC(NDS)-0833, 2021). A site's number counts its element's sites in the structure's order.", "The gradient at Ni is less sure than the known error says. In our repeats of gradients over 0.3 × 10²¹ V/m² that passed our other checks, our DFT code's and VASP's sizes differed by over a quarter at 17 of 48 sites of Ni and 12 of 44 of Ir, against 4% of all others.", "The gradients are those of the magnetic state, whose order, uneven filling of the orbitals or slight distortion can give a site a gradient or an asymmetry that the structure's symmetry forbids. Where it makes a site's atoms differ, the largest is given. An NQR line leaves out the hyperfine field of that order, which would split it.", "The remaining notes are on the crystal's structure and ground state.", "In our tests on five chlorides and bromides, the gap in r²SCAN with a U was up to 1.5 eV too narrow. We have tested no fluoride, whose gap may be several eV too narrow.", "r²SCAN+U can choose the wrong magnetic order, or give one to a crystal that really has none."], "caution": "Some of these results are doubtful; see the notes after them.", "structure": {"cell": {"a": 6.551, "b": 6.583, "c": 3.063}, "sites": [["Mg", "2a", 0, 0, 0], ["Ni", "2c", 0.5, 0, 0.5], ["F", "4h", 0.1947, 0, 0.5], ["F", "4i", 0, 0.301, 0]], "relaxed_in": "r²SCAN+U (U = 2.4 eV on Ni)", "starting_structure": "a calculated one from the Open Quantum Materials Database"}, "values": {"sites": {"Mg": {"Vzz_1e21_V_per_m2": 0.69, "asymmetry": 0.46, "Vzz_axis": "along a", "isotope": "25Mg", "quadrupole_coupling_size_MHz": 3.3, "highest_NQR_line_MHz": 0.954}, "Ni": {"Vzz_1e21_V_per_m2": -1.08, "asymmetry": 0.25, "isotope": "61Ni", "quadrupole_coupling_size_MHz": 4.24, "highest_NQR_line_MHz": 2.14}, "F1": {"Vzz_1e21_V_per_m2": -6.28, "asymmetry": 0.88}, "F2": {"Vzz_1e21_V_per_m2": -7.75, "asymmetry": 0.02}}}, "ground_state": {"method": "r²SCAN+U", "program": "our DFT code", "energy_above_hull_meV_per_atom": 2, "magnetic_order": "antiferromagnetic"}, "notes_on_the_results": {"notes": ["Where the asymmetry is near 1, Vzz's sign and axis say little."]}, "run_times": {"this_property": ["Our DFT code, r²SCAN+U single point with electric field gradients (12 atoms, 288 k-points, spin-polarised): 14 s on 16 vCPUs (AMD EPYC)."]}}